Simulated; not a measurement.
{"formula": "La2Zr2O7", "space_group": "C2/m", "property": "Bader charges", "method": {"name": "r²SCAN, with Bader's analysis of the density", "program": "our DFT code", "known_error": "In our tests on over 100 crystals, our DFT code's and VASP's mean charges of an element differed by 0.01 e in the median, and by about 0.3 e at most, in perchlorates, where our DFT code's match a calculation with all the electrons."}, "notes": ["Sites are numbered by element in the order of the structure's list, and are given only where an element's atoms differ by 0.05 e or more.", "A Bader charge is not an oxidation state: in a salt it's usually smaller, and in an alloy it also counts how the atoms share the space.", "Our own script averages the atoms' charges, and gives any maximum of the density on a bond between two like atoms of a non-metal or metalloid to those atoms.", "The remaining notes are on the crystal's structure and ground state.", "The gap in r²SCAN is typically 20 to 30% too narrow, by our tests."], "structure": {"cell": {"a": 7.189, "b": 10.04, "c": 5.651, "beta": 100.51}, "sites": [["La", "4g", 0, 0.3072, 0], ["Zr", "4i", 0.2531, 0, 0.4023], ["O", "2c", 0, 0, 0.5], ["O", "4i", 0.4412, 0, 0.7195], ["O", "8j", 0.2327, 0.1642, 0.2057]], "relaxed_in": "r²SCAN", "starting_structure": "a calculated one from the Alexandria database"}, "values": {"mean_charges_e": {"La": 2.18, "Zr": 2.58, "O": -1.36}, "charges_of_unlike_sites_e": {"O1": -1.34, "O2": -1.4, "O3": -1.35}, "mean_basin_volumes_Å3": {"La": 20.3, "Zr": 12.2, "O": 19.3}}, "ground_state": {"method": "r²SCAN", "program": "our DFT code", "energy_above_hull_meV_per_atom": 156, "magnetic_order": "none"}, "notes_on_the_results": {"notes": ["The remaining notes are on the crystal's structure and ground state.", "The crystal lies 156 meV per atom above another structure of this formula, a measured one (COD 2002248) in space group Fd-3m."]}, "run_times": {"this_property": ["Our DFT code, r²SCAN single point with Bader charges (11 atoms, 216 k-points): 24 s on 4 vCPUs (AMD EPYC)."]}}